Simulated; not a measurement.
{"formula": "CaFeP2O7", "space_group": "P-1", "property": "refractive index and optical absorption", "method": {"name": "r²SCAN+U by independent particles, moved to HSE06's gap, without excitons, local fields, phonons or spin–orbit coupling", "program": "dft", "known_error": "We have no test on magnets, and in our tests on 54 other crystals with direct gaps over 1.2 eV, it missed the refractive index measured below the gap by 3% on average."}, "notes": ["In a magnet one shift for all transitions is crude, and those within an ion's own shell, which colour many such crystals, are missing.", "The onsets share the error of HSE06's gap. In our tests on 44 magnetic insulators of 3d metals, HSE06 missed the measured gap, mostly an edge of absorption, by 0.7 eV on average, and was usually too wide.", "The remaining notes are on the crystal's structure and ground state.", "In our tests on oxides, the gap in r²SCAN with a U missed measured ones by 0.5 eV on average, and was about as often too wide as too narrow.", "r²SCAN+U can choose the wrong magnetic order, or give one to a crystal that really has none."], "caution": "Some of these results are doubtful; see the notes after them.", "structure": {"cell": {"a": 5.93, "b": 6.522, "c": 7.511, "alpha": 81.77, "beta": 86.76, "gamma": 70.23}, "sites": [["Ca", "2i", 0.1905, 0.3361, 0.3288], ["Fe", "2i", 0.2334, 0.8722, 0.8046], ["P", "2i", 0.2683, 0.7905, 0.399], ["P", "2i", 0.3338, 0.3386, 0.8795], ["O", "2i", 0.1246, 0.0118, 0.2982], ["O", "2i", 0.1198, 0.6461, 0.4619], ["O", "2i", 0.1611, 0.5758, 0.8534], ["O", "2i", 0.2262, 0.1787, 0.8234], ["O", "2i", 0.4157, 0.8136, 0.5501], ["O", "2i", 0.4331, 0.2761, 0.0693], ["O", "2i", 0.4448, 0.6541, 0.2537]], "relaxed_in": "r²SCAN+U (U = 2.5 eV on Fe)", "starting_structure": "a calculated one from the Alexandria database"}, "values": {"refractive_index_at_long_wavelengths": 1.67, "electronic_permittivity": 2.79, "refractive_index_at_589_nm": 1.69, "refractive_index_at_589_nm_by_polarisation": {"at 34° from c": 1.67, "at 53° from a": 1.69, "at 28° from b": 1.71}, "birefringence_at_long_wavelengths": 0.039, "birefringence_at_589_nm": 0.042, "abbe_number": 60, "onset_of_direct_absorption_at_1_per_μm_eV": 4.54, "onset_above_band_gap_eV": 0.25, "onset_of_direct_absorption_at_10_per_μm_eV": 6.86, "direct_absorption_at_589_nm_per_μm": 0, "efficiency_of_an_ideal_solar_cell_0.5_μm_thick_by_direct_absorption_percent": 0.0}, "ground_state": {"method": "r²SCAN+U", "program": "dft", "energy_above_hull_meV_per_atom": 16, "magnetic_order": "antiferromagnetic"}, "notes_on_the_results": {"notes": ["Every transition is moved up by 0.67 eV, which makes the least direct gap 4.29 eV, as in HSE06. That is also its band gap.", "The transition across r²SCAN+U's least direct gap is weak: its Kane energy 2|p|²/m is 0.02 eV, as a mean over polarisations. That is summed over the 2 transitions within about 0.03 eV of the lowest. The first transition at that point whose mean Kane energy is 1 eV or more lies 3.03 eV higher.", "Some polarisation reaches 1 per μm at 4.45 eV, but from 4.64 to 5.47 eV none does, and only at 6.12 eV do they all. The first polarisation lies at 36° from a and the last at 43° from c, 83° apart. In between, the strongest absorption falls back to 0.00 per μm, at 4.78 eV.", "A weaker band lies below the main absorption, and the onset at 1 per μm may be either's.", "The remaining notes are on the crystal's structure and ground state.", "The crystal lies 16 meV per atom above another structure of this formula, one from the Materials Project in space group P-1 too but with its atoms arranged differently."]}, "run_times": {"this_property": ["HSE06 single point with band energies (44 atoms, 12 k-points, bands at 6 k-points, spin-polarised): 95 s on 16 vCPUs (AMD EPYC).", "r²SCAN+U single point with independent-particle optics (44 atoms, 84 k-points, 317 bands, k·p interpolation between the k-points, spin-polarised): 3.9 min on 16 vCPUs (AMD EPYC).", "r²SCAN+U single point with independent-particle optics (44 atoms, 84 k-points, 1 k-point for the optics, 112 empty bands, spin-polarised): 4.3 min on 16 vCPUs (AMD EPYC).", "Together these used 2.6 vCPU-hours."]}}